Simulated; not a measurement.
{"formula": "Ag2TiV2S6", "space_group": "C2/m", "property": "magnetic ground state among collinear orders", "method": {"name": "r²SCAN", "program": "dft", "known_error": "On insulators without a U in our tests, it told rightly whether a magnet has a net moment or is an antiferromagnet in 124 of 135, missed measured ordered moments by 0.4 μB on average, and gave an order to 9 of 22 that really have none. Its competing phases and elements may have used one too. Put on one zero, their energies agreed within 0.13 meV per atom in nine of ten, but about one magnetic run in fifty ended in another state."}, "notes": ["The moments are spins alone, and a site's is that within a sphere whose radius is about 0.4 of its atom's shortest bond.", "A label such as S1 counts that element's sites, in the structure's order."], "caution": "Some of these results are doubtful; see the notes after them.", "structure": {"cell": {"a": 5.962, "b": 10.366, "c": 7.659, "beta": 105.99}, "sites": [["Ag", "4g", 0, 0.1748, 0], ["Ti", "2c", 0, 0, 0.5], ["V", "4h", 0, 0.3536, 0.5], ["S", "4i", 0.403, 0, 0.6985], ["S", "8j", 0.0985, 0.1714, 0.3198]], "relaxed_in": "r²SCAN", "starting_structure": "a calculated one from the Alexandria database"}, "values": {"magnetic_order": "antiferromagnetic", "kind_of_order_is_decided_in_this_method": false, "net_moment_μB_per_formula_unit": 0.0, "site_moments_μB": {"Ti": [0.24, -0.24], "V": [1.63, -1.63], "S1": [0.09, -0.09], "S2": [0.04, -0.04]}, "list_of_orders": [{"order": "the ground state's order (spins opposed in none of the V–V pairs at 3.04 Å, none at 3.67 Å, none at 7.33 Å and all at 7.66 Å)", "energy_meV_per_magnetic_atom": -0.6}, {"order": "parallel spins", "energy_meV_per_magnetic_atom": 0}, {"order": "spins opposed in none of the V–V pairs at 3.04 Å, all at 3.67 Å, none at 7.33 Å and none at 7.66 Å", "energy_meV_per_magnetic_atom": 12.0}, {"order": "spins opposed in none of the V–V pairs at 3.04 Å, all at 3.67 Å, none at 7.33 Å and all at 7.66 Å", "energy_meV_per_magnetic_atom": 12.7}, {"order": "spins opposed in all of the V–V pairs at 3.04 Å, all at 3.67 Å, all at 7.33 Å and all at 7.66 Å", "energy_meV_per_magnetic_atom": 159}]}, "ground_state": {"method": "r²SCAN", "program": "dft", "energy_above_hull_meV_per_atom": 20}, "notes_on_the_results": {"notes": ["By their coarse meshes of k-points, the list's energies can be several meV off.", "The magnetic order is undecided, since the lowest states are too close to rank with confidence. One of them has a net moment of 4.0 μB per formula unit, and the values are for another. Spins are parallel out to 7.33 Å, and opposed in all of the V–V pairs at 7.66 Å and in all at 7.72 Å. The spins form alternating (001) layers, 7.4 Å apart.", "This is the lowest state found from 14 collinear starts. The list's distances and energies, per V, are from rougher runs with fewer k-points, on the structure relaxed from parallel spins. With the full k-points, and relaxed only where that promised a gain, this state lies 0.6 meV per V below parallel spins. Relaxing this order promised next to no gain, so its structure is the one to which the parallel start relaxed. The list leaves out further states, from +48 up.", "Calculated moments can open a gap as narrow as this crystal's in one that is really a metal, as r²SCAN's do in TaSe₂, though a real gap may also be wider."]}}